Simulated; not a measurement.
{"formula": "Zr6MoZn", "space_group": "I4/mmm", "property": "orbital make-up of the electronic states", "method": {"name": "r²SCAN, with Löwdin's projections of the states", "program": "our DFT code", "known_error": "In our tests on 61 crystals, our DFT code and VASP agreed within 0.05 eV on a centre and 1 point on a share nine times in ten, but another choice of orbitals often changes a share by 10 to 60% of itself, and typically moves a centre by 0.1 eV, or by 0.3 for an early metal's d and 0.7 for a metal's p."}, "notes": ["Our DFT code projects the states on free atoms' orbitals, made orthogonal by Löwdin's method, and our own script averages over energy, so counts and shares are approximate.", "A shell's centre is the mean energy of the middle 80% of its filled states, over all its element's atoms, and its marks are the means around their 10% and 90% points. Its count includes its share of the bonds, so a formally empty shell has one too.", "In our tests against measurement (in arXiv:1505.05245 and arXiv:2007.11150), r²SCAN put the d states of Zn and Cd 1.6 to 3.2 eV too high.", "Energies are from the Fermi level, and states are counted down to −17 eV. A shell may have gaps between its marks, so its centre is a mean and needn't be a level. Weight in a distant band can pull a mark far out, and the centre too.", "Densities of states are of both spins, and are converged to about 5%, except beside narrow peaks and in dips. Those at the Fermi level are averaged over about 0.1 eV, so beside a steep edge they take in its tail.", "The rest of the states lies in shells that aren't named, such as most elements' outer s, or in no orbital, as between the atoms. Most metals' empty p shells aren't projected on, so their neighbours' counts and shares take in part of that weight."], "structure": {"cell": {"a": 4.658, "c": 15.372}, "sites": [["Zr", "4e", 0, 0, 0.2476], ["Zr", "8g", 0, 0.5, 0.1103], ["Mo", "2a", 0, 0, 0], ["Zn", "2b", 0, 0, 0.5]], "relaxed_in": "r²SCAN", "starting_structure": "a calculated one from the Alexandria database"}, "values": {"filled_shells": {"Zr 4d": {"electrons_per_atom": 3.1, "centre_eV": -1.38, "lower_mark_eV": -2.9, "upper_mark_eV": -0.3}, "Mo 4d": {"electrons_per_atom": 5.6, "centre_eV": -1.45, "lower_mark_eV": -2.8, "upper_mark_eV": -0.4}, "Zn 3d": {"electrons_per_atom": 9.9, "centre_eV": -7.22, "lower_mark_eV": -7.3, "upper_mark_eV": -7.2}}, "states_at_the_fermi_level_per_eV_per_atom": 0.81, "mean_states_per_eV_per_atom_in_ranges_from_the_fermi_level": {"−1.5 to 0 eV": 1.31, "−0.3 to 0 eV": 1.07, "0 to 0.3 eV": 0.66, "0 to 1.5 eV": 0.88}, "shares_at_the_fermi_level_percent": {"Zr 4d": 71, "Mo 4d": 10, "the rest": 19}, "states_at_the_fermi_level_per_eV_per_atom_of_its_element": {"Zr 4d": 0.77, "Mo 4d": 0.63, "Zn 3d": 0.008}}, "ground_state": {"method": "r²SCAN", "program": "our DFT code", "energy_above_hull_meV_per_atom": 38, "magnetic_order": "none"}, "notes_on_the_results": {"notes": ["Within 1.5 eV of the Fermi level the density of states, per eV and atom and averaged over about 0.1 eV, is highest (1.75) at −1.05 eV. It stays above half of that from −1.68 to −0.03 eV, which reaches beyond those 1.5 eV. Within 1.5 eV of the Fermi level it is lowest (0.65) at +0.20 eV."]}, "run_times": {"this_property": ["Our DFT code, r²SCAN single point with density of states (8 atoms, 8×8×8 k-mesh, 15×15×15 k-mesh for the density of states): 18 s on 16 vCPUs (AMD EPYC)."]}}